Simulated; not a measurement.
{"formula": "C12H32Er2O22", "space_group": "P-1", "property": "orbital make-up of the electronic states", "method": {"name": "r²SCAN+rVV10, with Löwdin's projections of the states", "program": "our DFT code", "known_error": "In our tests on 61 crystals, our DFT code and VASP agreed within 0.05 eV on a centre and 1 point on a share nine times in ten, but another choice of orbitals often changes a share by 10 to 60% of itself, and typically moves a centre by 0.1 eV, or by 0.3 for an early metal's d and 0.7 for a metal's p."}, "notes": ["Our DFT code projects the states on free atoms' orbitals, made orthogonal by Löwdin's method, and our own script averages over energy, so counts and shares are approximate.", "A shell's centre is the mean energy of the middle 80% of its filled states, over all its element's atoms, and its marks are the means around their 10% and 90% points. Its count includes its share of the bonds, so a formally empty shell has one too.", "What a shell has below the lowest energy that is counted, as in the 2s bands of N, O and F, is left out, so its count can be short.", "Energies are from the valence-band top, and states are counted down to −12 eV. A shell may have gaps between its marks, so its centre is a mean and needn't be a level. Weight in a distant band can pull a mark far out, and the centre too.", "The shares of the highest filled and the lowest empty state are means over any states that are degenerate with them. Those within 0.3 eV can differ, since a flatter band nearby can outweigh that state.", "The rest of the states lies in shells that aren't named, such as most elements' outer s, or in no orbital, as between the atoms. Most metals' empty p shells aren't projected on, so their neighbours' counts and shares take in part of that weight.", "The d shell of Er is wide enough to take in part of the neighbours' states, so its weight in the filled states can be too high.", "The remaining notes are on the crystal's structure and ground state.", "Er is calculated as trivalent, with its 4f electrons held in the core, so their moment and levels are left out. Its PAW file is pslibrary's, regenerated with an added f projector that was set by agreement with VASP.", "The gap in r²SCAN+rVV10 is usually too narrow, but the 4f levels that are left out, above all Pr's and Tb's, can really lie inside a wide gap, and make the real one narrower still."], "values": {"filled_shells": {"Er 5d": {"electrons_per_atom": 1.1, "centre_eV": -3.15, "lower_mark_eV": -6.5, "upper_mark_eV": -0.4}, "H 1s": {"electrons_per_atom": 0.5, "centre_eV": -5.2, "lower_mark_eV": -8.2, "upper_mark_eV": -2.0}, "C 2p": {"electrons_per_atom": 2.5, "centre_eV": -4.38, "lower_mark_eV": -8.2, "upper_mark_eV": -1.4}, "O 2p": {"electrons_per_atom": 4.8, "centre_eV": -2.8, "lower_mark_eV": -6.8, "upper_mark_eV": -0.3}}, "shares_within_0.3_eV_of_the_valence_band_top_percent": {"O 2p": 88, "C 2p": 7, "Er 5d": 1, "H 1s": 1, "the rest": 2}, "shares_within_0.3_eV_of_the_conduction_band_bottom_percent": {"C 2p": 51, "O 2p": 28, "H 1s": 10, "Er 5d": 5, "the rest": 5}, "shares_of_the_highest_filled_state_percent": {"O 2p": 81, "C 2p": 14, "H 1s": 1, "the rest": 3}, "shares_of_the_lowest_empty_state_percent": {"C 2p": 50, "O 2p": 28, "H 1s": 12, "Er 5d": 5, "the rest": 5}}, "structure": {"cell": {"a": 6.387, "b": 9.5, "c": 10.3, "alpha": 78.86, "beta": 89.77, "gamma": 69.86}, "sites": [["Er", "2i", 0.1178, 0.3739, 0.1795], ["H", "2i", -0.0248, 0.1638, 0.3734], ["H", "2i", 0.1274, 0.2179, 0.4603], ["H", "2i", 0.0931, 0.8539, 0.1535], ["H", "2i", 0.102, 0.2993, 0.6418], ["H", "2i", 0.2038, 0.0105, 0.626], ["H", "2i", 0.2351, 0.9825, 0.9563], ["H", "2i", 0.2821, 0.5113, 0.5701], ["H", "2i", 0.3548, 0.1841, 0.6358], ["H", "2i", 0.3203, 0.685, 0.1644], ["H", "2i", 0.345, 0.4559, 0.8924], ["H", "2i", 0.3058, 0.9131, 0.4277], ["H", "2i", 0.3411, 0.9869, 0.2855], ["H", "2i", 0.3551, 0.5728, 0.7638], ["H", "2i", 0.3624, 0.839, 0.6476], ["H", "2i", 0.3174, 0.6582, 0.4514], ["H", "2i", 0.4413, 0.9062, 0.0874], ["C", "2i", 0.0857, 0.7323, 0.0018], ["C", "2i", 0.2119, 0.7843, 0.0938], ["C", "2i", 0.2924, 0.4744, 0.3764], ["C", "2i", 0.3439, 0.8753, 0.0178], ["C", "2i", 0.3746, 0.5335, 0.4834], ["C", "2i", 0.4949, 0.2124, 0.0695], ["O", "2i", 0.0389, 0.8004, 0.8832], ["O", "2i", 0.0239, 0.6174, 0.0444], ["O", "2i", 0.084, 0.2173, 0.3679], ["O", "2i", 0.0865, 0.5278, 0.3392], ["O", "2i", 0.194, 0.2027, 0.6177], ["O", "2i", 0.2281, 0.9134, 0.5982], ["O", "2i", 0.265, 0.5142, 0.8058], ["O", "2i", 0.3644, 0.8887, 0.3437], ["O", "2i", 0.4242, 0.3584, 0.0434], ["O", "2i", 0.4227, 0.3722, 0.3204], ["O", "2i", 0.4202, 0.144, 0.1657]], "relaxed_in": "r²SCAN+rVV10", "starting_structure": "a measured one from the Crystallography Open Database"}, "ground_state": {"method": "r²SCAN+rVV10", "program": "our DFT code", "energy_above_hull_meV_per_atom": 56, "magnetic_order_without_4f_moments": "none"}, "notes_on_the_results": {"notes": ["The remaining notes are on the crystal's structure and ground state.", "Its volume ends 8% smaller than in the measured structure from which it began. The calculation leaves out thermal and zero-point expansion."]}, "run_times": {"this_property": ["Our DFT code, r²SCAN+rVV10 single point with density of states (68 atoms, 36 k-points, 378-point k-mesh for the density of states): 3.2 min on 16 vCPUs (AMD EPYC)."]}}